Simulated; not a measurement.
{"material": "amorphous SiO₂/largely crystalline HfO₂ with an oxide layer of 75% Ba and 25% Ga", "family": "dipole layers between amorphous silica and largely crystalline hafnia", "design": {"dopant": "Ba", "codopant": "Ga", "share": 25}, "added_cations_1e14_per_cm2": {"Ba": 5.44, "Ga": 1.81}, "method": "Learned potentials made this structure. NEP89 quenched the two films, and PET-MAD relaxed them, and then, with every mass set to 25 u, melted the middle of the stack at 5000 K, held it at 3200 K for 4.5 ps, cooled it to 1400 K in 9 ps and then to 100 K, and relaxed it. r²SCAN at 500 eV (PAW, Γ point, dipole correction) then relaxed it for up to 12 steps, towards 0.12 eV/Å. Atoms tagged 0 stayed where the potentials put them, and those tagged 2 moved as one body. The undoped stacks' and crystalline oxides' values were calculated beforehand in the DFT code, with the same PAW files. A threshold shift is the vacuum step of a blank, which is the same stack with a layer of HfO₂, less this stack's.", "check_against_measurements": "This method missed its check: for six elements, differences between mean shifts were 0.32 V off, where 0.25 was allowed and predicting no change gives 0.44. That supports a large change's direction, and not its size. The other quantities are unchecked. No measured shift was compared for Ba. No measured shift was compared for Ga.", "limits": "There is no silicon channel, gate metal or fixed charge, and the layer was put at the interface by hand. The potentials have no explicit long-range electrostatics. PET-MAD's energies favour large dipoles more than r²SCAN's do, so it probably exaggerates differences between layers. The slab's free faces can set its gap. The melt's height is fixed by an assumed volume for each oxide, which the added thickness mostly repeats.", "note": "This is one small glass. Its step scatters from glass to glass by 0.6 to 1.2 V, depending on the layer, so only the mean of many is a prediction. A state's shares are as the DFT code divides it among the atoms, and another division would give other shares.", "zero_of_the_shifts": "The blank only adds HfO₂ to HfO₂, which should shift nothing, yet its vacuum step lies 0.26 ± 0.05 V from that of the stack with no layer, for an unknown cause. So the zero of these shifts is unsure by about that much, and those from the blank were mostly more negative than the measured ones.", "threshold_shift_of_all_cells_V": {"mean": -0.986, "standard_error": 0.088, "cells": 128, "mean_from_the_stack_with_no_layer": -0.721}, "r2SCAN": {"vacuum_step_hafnia_less_silica_eV": -1.856, "slab_gap_eV": 3.639, "highest_filled_state_shares": {"O": 0.93, "Si": 0.05, "Hf": 0.0, "Ba": 0.02, "Ga": 0.0}, "lowest_empty_state_shares": {"O": 0.41, "Si": 0.0, "Hf": 0.56, "Ba": 0.0, "Ga": 0.03}, "threshold_shift_V": -0.143, "largest_force_left_eV_per_angstrom": 0.115, "dopants": {"Ba": {"effective_coordination_number": 5.3, "oxygen_bond_angstrom": 2.723, "share_of_its_oxygens_on_Si": 0.58, "share_of_its_oxygens_on_Hf": 0.58}, "Ga": {"effective_coordination_number": 3.98, "oxygen_bond_angstrom": 1.857, "share_of_its_oxygens_on_Si": 0.25, "share_of_its_oxygens_on_Hf": 0.75}}, "Si_O_Si_bridges": 41, "oxygens_on_one_Si": 14, "O_O_bonds": 0}, "HSE06_on_that_structure": {"vacuum_step_hafnia_less_silica_eV": -1.978, "slab_gap_eV": 4.683}, "structure_from_the_learned_potentials": {"cell_angstrom": [10.5, 10.5, 29.0], "elements": "O O O O Si O O Si O O O Si O O Si O O Si O O O O O O O O O O Si O Si O Si O O Si O Si O O O O Si O Si O O Si O O Si Si Si O O Si O O O O O Si Si O Si Si O Si Si Si O O O O O O O O O O O Hf Hf O Hf Hf O O O O O O O O O O O O O Hf O Hf O Hf O O O Hf O O O O Hf O O O O O Hf O Hf O Hf Hf Hf Hf Hf Hf Hf Hf O O O Hf Hf O O Hf O O O Hf O Hf Ba O O O Ba Ba O O Ga O Ba O O Ba Ba O Ga", "tags": "10111101010011110011001101001001100010001001010101010111000000010100100111211111222121211122212122222212121112221111221211211111212212222222111211111111111111111", "positions_angstrom": [[1.327, 1.544, 10.087], [8.316, 8.392, 5.316], [5.204, 3.916, 11.496], [0.468, 9.916, 11.723], [0.492, 1.0, 11.41], [8.126, 7.59, 12.228], [6.318, 6.711, 5.137], [5.931, 2.464, 11.259], [1.421, 1.264, 5.391], [6.149, 9.772, 10.343], [6.534, 1.057, 5.816], [5.37, 5.598, 5.829], [3.646, 9.841, 10.021], [4.268, 5.28, 9.585], [2.987, 4.836, 15.439], [9.696, 3.972, 12.123], [9.181, 1.003, 5.457], [1.27, 0.757, 8.688], [8.435, 1.896, 13.655], [1.972, 4.73, 14.212], [0.269, 9.429, 5.592], [5.67, 9.144, 5.624], [8.227, 8.478, 9.766], [3.149, 7.531, 8.75], [2.613, 5.385, 7.432], [6.576, 6.28, 10.574], [7.86, 4.992, 7.993], [8.038, 2.604, 7.174], [5.184, 5.491, 10.974], [3.978, 0.631, 5.592], [2.709, 4.539, 6.048], [9.132, 6.099, 10.034], [2.506, 8.72, 9.655], [3.137, 3.019, 6.345], [5.168, 0.045, 7.889], [8.206, 8.943, 8.216], [1.302, 9.63, 9.061], [0.126, 0.5, 5.974], [1.202, 4.577, 5.455], [2.591, 0.856, 7.761], [0.996, 1.72, 12.754], [9.595, 8.329, 7.637], [6.825, 8.054, 5.898], [4.349, 6.324, 12.03], [2.78, 1.459, 6.26], [5.108, 1.65, 10.102], [8.992, 4.563, 5.654], [8.0, 7.129, 10.657], [10.44, 6.802, 5.663], [5.983, 1.54, 12.634], [10.389, 5.257, 6.136], [1.353, 8.697, 12.396], [3.793, 6.082, 8.272], [0.233, 7.81, 13.234], [9.565, 3.563, 9.574], [7.03, 1.133, 13.846], [3.939, 5.173, 5.16], [8.042, 10.459, 7.65], [7.034, 8.044, 7.527], [0.086, 0.824, 7.587], [4.993, 6.322, 7.229], [9.786, 8.22, 6.022], [7.77, 4.099, 6.643], [2.387, 3.836, 16.699], [9.235, 4.966, 8.862], [5.085, 0.077, 9.531], [6.305, 4.276, 5.985], [5.329, 0.082, 6.266], [9.026, 3.021, 11.028], [7.97, 1.132, 6.538], [10.423, 5.112, 7.77], [1.966, 7.962, 11.028], [10.278, 1.718, 17.919], [10.001, 3.594, 19.987], [5.733, 7.145, 23.809], [1.663, 7.375, 19.343], [2.37, 0.42, 16.631], [7.194, 3.56, 20.3], [8.66, 7.549, 15.565], [9.679, 7.184, 20.192], [8.496, 1.893, 22.047], [1.776, 8.89, 23.435], [4.362, 0.141, 22.336], [7.135, 8.164, 18.171], [9.61, 3.643, 22.336], [6.042, 5.275, 19.791], [5.774, 5.388, 21.853], [4.503, 4.189, 15.353], [6.438, 1.655, 15.289], [1.776, 10.365, 19.481], [8.175, 7.139, 23.861], [2.923, 0.141, 23.86], [3.247, 5.392, 22.048], [7.754, 5.581, 18.735], [0.482, 7.143, 23.807], [4.662, 3.626, 20.221], [5.733, 3.641, 23.811], [0.526, 8.889, 21.85], [2.924, 3.641, 23.863], [1.775, 5.391, 23.435], [8.175, 0.14, 23.859], [7.028, 8.89, 23.436], [5.163, 7.087, 20.085], [1.776, 1.889, 23.435], [5.192, 4.796, 17.957], [0.524, 5.392, 21.849], [9.809, 0.14, 20.228], [5.833, 8.982, 19.532], [10.211, 5.661, 17.804], [3.246, 1.892, 22.047], [8.498, 8.89, 22.046], [8.495, 5.392, 22.045], [8.897, 8.606, 13.852], [7.42, 2.927, 10.877], [7.265, 4.738, 15.832], [2.257, 4.696, 19.6], [8.174, 3.642, 23.863], [5.774, 1.883, 21.853], [8.814, 7.129, 17.651], [0.523, 1.882, 21.851], [3.495, 3.769, 18.526], [4.764, 1.975, 18.065], [7.026, 1.889, 23.437], [0.412, 8.838, 19.7], [6.104, 1.898, 19.715], [0.613, 5.716, 19.608], [6.086, 3.357, 16.352], [1.313, 2.083, 16.711], [4.361, 3.642, 22.339], [0.531, 1.642, 19.764], [2.924, 7.14, 23.861], [5.774, 8.889, 21.853], [7.016, 0.176, 19.403], [9.612, 0.142, 22.334], [7.027, 5.391, 23.437], [3.246, 8.891, 22.046], [0.483, 3.643, 23.805], [4.362, 7.143, 22.336], [5.734, 0.142, 23.809], [0.483, 0.141, 23.807], [10.017, 8.706, 17.872], [3.44, 0.318, 18.407], [9.975, 10.114, 14.644], [9.612, 7.142, 22.334], [8.267, 0.222, 17.103], [7.255, 9.981, 13.906], [9.477, 1.439, 11.085], [3.118, 6.342, 16.014], [9.513, 4.723, 14.487], [5.549, 6.822, 16.289], [4.572, 0.242, 20.183], [7.383, 2.66, 17.941], [8.461, 3.831, 18.94], [4.525, 9.198, 18.016], [1.619, 8.454, 15.732], [0.08, 2.486, 15.294], [2.242, 2.16, 18.717], [5.05, 8.832, 12.303], [1.945, 4.777, 11.767], [2.546, 9.071, 13.38], [10.151, 1.326, 13.969]]}, "structure_after_r2SCAN": {"cell_angstrom": [10.5, 10.5, 29.0], "elements": "O O O O Si O O Si O O O Si O O Si O O Si O O O O O O O O O O Si O Si O Si O O Si O Si O O O O Si O Si O O Si O O Si Si Si O O Si O O O O O Si Si O Si Si O Si Si Si O O O O O O O O O O O Hf Hf O Hf Hf O O O O O O O O O O O O O Hf O Hf O Hf O O O Hf O O O O Hf O O O O O Hf O Hf O Hf Hf Hf Hf Hf Hf Hf Hf O O O Hf Hf O O Hf O O O Hf O Hf Ba O O O Ba Ba O O Ga O Ba O O Ba Ba O Ga", "tags": "10111101010011110011001101001001100010001001010101010111000000010100100111211111222121211122212122222212121112221111221211211111212212222222111211111111111111111", "positions_angstrom": [[1.337, 1.575, 10.064], [8.316, 8.392, 5.316], [5.203, 3.957, 11.456], [0.438, 9.924, 11.666], [0.467, 0.994, 11.35], [8.19, 7.595, 12.214], [6.318, 6.711, 5.137], [5.85, 2.487, 11.148], [1.421, 1.264, 5.391], [6.179, 9.951, 10.353], [6.534, 1.057, 5.816], [5.37, 5.598, 5.829], [3.667, 9.831, 9.996], [4.252, 5.327, 9.613], [3.013, 5.217, 14.992], [9.653, 3.87, 12.051], [9.181, 1.003, 5.457], [1.27, 0.757, 8.688], [8.256, 1.982, 13.39], [1.978, 4.941, 13.812], [0.269, 9.429, 5.592], [5.67, 9.144, 5.624], [8.208, 8.495, 9.768], [3.143, 7.54, 8.717], [2.613, 5.385, 7.432], [6.615, 6.282, 10.538], [7.86, 4.992, 7.993], [8.038, 2.604, 7.174], [5.208, 5.546, 10.98], [3.978, 0.631, 5.592], [2.709, 4.539, 6.048], [9.157, 6.101, 10.032], [2.514, 8.721, 9.637], [3.137, 3.019, 6.345], [5.168, 0.045, 7.889], [8.206, 8.943, 8.216], [1.307, 9.639, 9.063], [0.126, 0.5, 5.974], [1.202, 4.577, 5.455], [2.591, 0.856, 7.761], [0.987, 1.801, 12.632], [9.595, 8.329, 7.637], [6.825, 8.054, 5.898], [4.464, 6.396, 12.075], [2.78, 1.459, 6.26], [4.958, 1.736, 10.002], [8.992, 4.563, 5.654], [8.026, 7.138, 10.646], [10.44, 6.802, 5.663], [5.805, 1.568, 12.512], [10.389, 5.257, 6.136], [1.378, 8.752, 12.358], [3.793, 6.082, 8.272], [0.268, 7.954, 13.279], [9.544, 3.538, 9.526], [6.891, 1.212, 13.69], [3.939, 5.173, 5.16], [8.042, 10.459, 7.65], [7.034, 8.044, 7.527], [0.086, 0.824, 7.587], [4.993, 6.322, 7.229], [9.786, 8.22, 6.022], [7.77, 4.099, 6.643], [2.295, 4.438, 16.342], [9.235, 4.966, 8.862], [5.061, 0.139, 9.509], [6.305, 4.276, 5.985], [5.329, 0.082, 6.266], [8.954, 2.957, 10.943], [7.97, 1.132, 6.538], [10.423, 5.112, 7.77], [1.989, 7.989, 11.018], [10.266, 2.356, 17.582], [9.993, 4.176, 19.63], [5.723, 7.723, 23.398], [1.695, 7.945, 18.984], [2.324, 1.022, 16.239], [7.174, 4.131, 19.923], [8.612, 7.87, 15.397], [9.656, 7.761, 19.739], [8.486, 2.472, 21.636], [1.766, 9.468, 23.025], [4.352, 0.72, 21.926], [7.124, 8.691, 17.86], [9.599, 4.222, 21.925], [6.015, 5.828, 19.369], [5.764, 5.966, 21.442], [4.442, 4.395, 15.023], [6.348, 1.811, 15.118], [1.791, 10.938, 19.073], [8.165, 7.718, 23.451], [2.913, 0.719, 23.449], [3.237, 5.97, 21.637], [7.754, 6.07, 18.31], [0.472, 7.721, 23.397], [4.651, 4.197, 19.804], [5.723, 4.219, 23.4], [0.515, 9.468, 21.44], [2.913, 4.219, 23.453], [1.765, 5.969, 23.025], [8.164, 0.719, 23.449], [7.018, 9.468, 23.026], [5.114, 7.637, 19.707], [1.766, 2.467, 23.025], [5.22, 5.334, 17.53], [0.514, 5.97, 21.439], [9.83, 0.716, 19.82], [5.77, 9.518, 19.116], [10.273, 6.212, 17.46], [3.236, 2.471, 21.636], [8.488, 9.469, 21.636], [8.485, 5.97, 21.635], [8.917, 8.876, 13.716], [7.356, 2.854, 10.731], [7.236, 4.962, 15.306], [2.295, 5.26, 19.183], [8.164, 4.221, 23.452], [5.764, 2.461, 21.443], [8.857, 7.675, 17.479], [0.513, 2.46, 21.441], [3.51, 4.338, 18.075], [4.774, 2.543, 17.644], [7.016, 2.468, 23.027], [0.455, 9.428, 19.316], [6.097, 2.445, 19.331], [0.665, 6.268, 19.247], [6.065, 3.637, 15.974], [1.263, 2.675, 16.314], [4.351, 4.22, 21.929], [0.576, 2.216, 19.375], [2.913, 7.719, 23.45], [5.764, 9.467, 21.442], [6.98, 0.705, 19.078], [9.602, 0.72, 21.924], [7.016, 5.969, 23.027], [3.236, 9.469, 21.636], [0.473, 4.221, 23.395], [4.351, 7.721, 21.926], [5.724, 0.72, 23.398], [0.472, 0.72, 23.397], [10.074, 9.286, 17.507], [3.441, 0.912, 17.974], [9.906, 10.436, 14.451], [9.602, 7.72, 21.924], [8.335, 0.709, 16.842], [7.142, 10.075, 13.792], [9.448, 1.385, 10.989], [3.27, 6.75, 15.416], [9.564, 5.285, 14.111], [5.774, 7.102, 15.673], [4.531, 0.836, 19.772], [7.382, 3.133, 17.604], [8.459, 4.334, 18.57], [4.468, 9.759, 17.604], [1.751, 8.853, 15.664], [-0.091, 2.934, 14.973], [2.26, 2.735, 18.323], [5.005, 8.909, 12.25], [2.023, 4.268, 11.504], [2.573, 9.263, 13.268], [10.003, 1.669, 13.757]]}, "run_times": ["melt and quench of 2 cells with the learned potential PET-MAD, 64 runs (161 atoms): 2,061 to 5,702 s each on 4 vCPUs (AMD EPYC, Intel Xeon).", "r²SCAN relaxation, 128 runs (161 atoms): 118 to 1,322 s each on 16 vCPUs (AMD EPYC, Intel Xeon).", "HSE06 single point, 4 runs (161 atoms): 533 to 965 s each on 16 vCPUs (AMD EPYC, Intel Xeon)."]}